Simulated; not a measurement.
{"formula": "Mg5ZnN4", "space_group": "Pmmn", "property": "dielectric response", "method": {"name": "r²SCAN perturbation theory, at 0 K", "program": "dft", "known_error": "In our tests against measurements, in r²SCAN, electronic permittivities of main-group and closed-shell compounds were typically 4% too high (65 crystals), and static ones under 20 were 4% off (85, mostly measured at room temperature)."}, "notes": ["In our tests on crystals that have gaps under 1.5 eV and no Pb or Bi, the electronic permittivity was up to 40% off.", "The indices and the reflectance, at normal incidence, hold well below the gap and above the vibrations, and the polarisability is by Clausius and Mossotti's relation. A single permittivity is a mean over directions, and the single index and the reflectance follow from the mean electronic permittivity. The principal indices are listed lowest first, and the birefringence is their spread.", "Tensors have x along a and y in the plane of a and b, and a Born tensor is that of the atom at its site's listed position, with a row for each direction of the field. An element's sites are numbered in the structure's order.", "The listed frequencies are harmonic, at Γ and transverse, with each degenerate set given once. Stability away from Γ wasn't calculated.", "The remaining notes are on the crystal's structure and ground state.", "The gap in r²SCAN is typically 20 to 30% too narrow, by our tests."], "caution": "Some of these results are doubtful; see the notes after them.", "values": {"static_permittivity": 14.0, "electronic_permittivity": 5.29, "ionic_permittivity": 8.7, "refractive_index": 2.3, "principal_refractive_indices": [2.26, 2.272, 2.364], "birefringence": 0.104, "reflectance_below_the_gap": 0.155, "electronic_polarisability_Å3_per_formula_unit": 17.0, "static_permittivity_tensor": [[9.82, 0, 0], [0, 22.5, 0], [0, 0, 9.67]], "electronic_permittivity_tensor": [[5.16, 0, 0], [0, 5.59, 0], [0, 0, 5.11]], "born_charges_e": [{"site": "Mg1", "mean": 1.61, "tensor": [[1.61, 0, 0], [0, 1.71, 0], [0, 0, 1.49]]}, {"site": "Mg2", "mean": 1.81, "tensor": [[1.75, -0.08, 0.01], [-0.07, 1.88, 0], [-0.15, -0.16, 1.81]]}, {"site": "Zn", "mean": 1.69, "tensor": [[1.7, 0, 0], [0, 1.75, 0], [0, 0, 1.61]]}, {"site": "N1", "mean": -2.66, "tensor": [[-2.7, 0, 0], [0, -2.72, -0.46], [0, -0.3, -2.57]]}, {"site": "N2", "mean": -2.61, "tensor": [[-2.46, 0, -0.23], [0, -2.77, 0], [-0.02, 0, -2.6]]}], "infrared_active_frequencies_cm-1": [127, 158, 190, 199, 214, 285, 298, 324, 338, 356, 377, 419, 442, 480, 484, 498, 519, 533, 554, 569, 600, 626], "permittivity_that_each_adds": [3.77, 0.01, 0.04, 0.0, 0.03, 0.1, 0.04, 0.0, 0.19, 0.02, 0.27, 1.21, 0.5, 0.28, 0.69, 0.64, 0.23, 0.52, 0.06, 0.07, 0.03, 0.0], "other_optical_frequencies_cm-1": [127, 136, 151, 161, 172, 175, 176, 222, 230, 243, 243, 254, 286, 289, 350, 356, 370, 405, 414, 415, 427, 440, 449, 473, 486, 495, 507, 528, 531, 563, 564, 566, 570, 581, 596], "highest_polar_longitudinal_frequency_cm-1": 686}, "structure": {"origin_choice": 2, "cell": {"a": 6.704, "b": 7.053, "c": 5.134}, "sites": [["Mg", "2a", 0.25, 0.25, 0.2218], ["Mg", "8g", 0.0025, 0.0497, 0.7488], ["Zn", "2b", 0.25, 0.75, 0.7751], ["N", "4e", 0.25, 0.0013, 0.0022], ["N", "4f", 0.0007, 0.25, 0.4514]], "relaxed_in": "r²SCAN", "starting_structure": "a calculated one from the Alexandria database"}, "ground_state": {"method": "r²SCAN", "program": "dft", "energy_above_hull_meV_per_atom": 98, "magnetic_order": "none"}, "notes_on_the_results": {"notes": ["The k-mesh may be coarse for the vibrations. It wasn't refined further, since a small error in their forces would change the static permittivity by under 4%.", "Of the 8.70 that the ions add to the mean permittivity, 3.77 comes from the vibration at 127 cm⁻¹ (kinetic energy 79% Mg and 20% N) and 1.21 from that at 419 cm⁻¹ (52% Mg and 47% N). The polar vibrations' mean frequency, weighted by what each adds and taken over inverse squares, is 183 cm⁻¹.", "The lowest optical vibration's kinetic energy is 79% Mg and 20% N, and the highest one's 89% N and 11% Mg.", "The structure's symmetry forbids piezoelectricity."]}, "run_times": {"this_property": ["r²SCAN DFPT Γ-point phonons, permittivity and Born charges with their ground state (20 atoms, 72 k-points, 288-point k-mesh for the density and further k-points of its own for the field's response): 62 s on 16 vCPUs (AMD EPYC)."]}}